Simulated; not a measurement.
{"formula": "C6H18Cl4MnN2", "space_group": "P2_1/c", "property": "lattice thermal conductivity", "of": {"temperature_K": 600}, "method": {"name": "the phonons' Boltzmann equation by relaxation times, with three-phonon and isotope scattering but none by spins, and wave-like tunnelling between branches, on forces from r²SCAN+rVV10", "program": "The DFT code and phono3py 4.13, with our own scripts for the force constants", "known_error": "In our tests near 300 K, some in PBEsol, crystals that were too anharmonic for this method or had imaginary modes came out at 0.3 to 4 times the measured value."}, "notes": ["The forces are those of the antiferromagnetic state that was calculated, at 0 K. Heat that the spins carry is left out, and so is their scattering of phonons. That scattering would lower the lattice's part, above all where the spins are disordered. In our test at 300 K, MnF₂, MnO and MnTe, and NiO and Fe₂O₃ with a U, came out at 0.7 to 1.4 times their measured conductivities, but Cr₂O₃ at 3.4 times.", "Hydrogen's zero-point motion is large, and its effect on the force constants is left out. An element's sites are numbered in the order in which the structure lists them.", "The remaining notes are on the crystal's structure and ground state.", "Without a U, the gap in r²SCAN+rVV10 of a compound with moments on an open d shell can be several times too narrow.", "r²SCAN+rVV10 can choose the wrong magnetic order, or give one to a crystal that really has none."], "caution": "Some of these results are doubtful; see the notes after them.", "values": {"conductivity_W_per_m_K": null}, "structure": {"cell": {"a": 13.381, "b": 7.234, "c": 7.036, "beta": 92.97}, "sites": [["N", "4e", 0.1715, 0.0171, 0.4938], ["H", "4e", 0.1134, 0.5515, 0.0542], ["H", "4e", 0.1614, 0.0088, 0.3478], ["H", "4e", 0.1679, 0.156, 0.528], ["H", "4e", 0.267, 0.7102, 0.0196], ["H", "4e", 0.2736, 0.5553, 0.2146], ["H", "4e", 0.3475, 0.028, 0.3184], ["H", "4e", 0.3532, 0.1828, 0.5115], ["H", "4e", 0.4566, 0.695, 0.0096], ["H", "4e", 0.4638, 0.5367, 0.1991], ["Mn", "2a", 0, 0, 0], ["C", "4e", 0.2693, 0.5644, 0.0596], ["C", "4e", 0.3557, 0.0359, 0.4739], ["C", "4e", 0.4556, 0.5469, 0.0434], ["Cl", "4e", 0.0192, 0.7287, 0.2308], ["Cl", "4e", 0.1842, 0.0447, 0.0311]], "relaxed_in": "r²SCAN+rVV10", "starting_structure": "a measured one from the Crystallography Open Database"}, "ground_state": {"method": "r²SCAN+rVV10", "program": "dft", "energy_above_hull_meV_per_atom": 47, "magnetic_order": "antiferromagnetic"}, "notes_on_the_results": {"notes": ["The conductivity isn't settled, since the fitted force constants give imaginary phonons, among them one of 47i cm⁻¹ at Γ, with 61% of its kinetic energy on H (11% on H7 and 11% on H9) and 36% on C (14% on C2 and 12% on C3), so the crystal is probably unstable at 0 K in this method.", "With the imaginary modes simply left out, phono3py gives 5.2 W/(m K) at 600 K, as a mean over directions, with principal values from 1.5 to 7.5. That is by relaxation times and tunnelling, and without four-phonon scattering. It may be far off, and counts as no value. In our test in DFT, five real crystals with modes of up to 110i cm⁻¹ came out at 0.3 to 1.9 times their measured conductivities.", "Its harmonic spectrum, by frozen waves, leaves it unsettled whether any mode is imaginary. The lowest came out at 48i cm⁻¹ at Γ."]}, "run_times": {"this_property": ["Drawing of randomly displaced supercells: 15 s on 4 vCPUs (AMD EPYC).", "r²SCAN+rVV10 single point, 74 runs (spin-polarised): from 17 s (186 atoms, 2 k-points) to 99 s (310 atoms, 6 k-points) on 16 vCPUs (AMD EPYC), summing to 44 min.", "PBEsol+U single point (62 atoms, 18 k-points, spin-polarised): 13 s on 16 vCPUs (AMD EPYC).", "PBEsol+U relaxation, 2 runs (62 atoms, spin-polarised): 30 s (18 k-points, 10 steps) and 42 s (75 k-points, 2 steps) on 16 vCPUs (AMD EPYC).", "PBEsol+U single point with band energies, 2 runs (62 atoms, 75 k-points, spin-polarised): 52 s (bands at 59 k-points) and 53 s (bands at 58 k-points) on 16 vCPUs (AMD EPYC).", "PBEsol+U DFPT permittivity and Born charges with their ground state (62 atoms, 18 k-points, further k-points of its own for the field's response, spin-polarised): 2.4 min on 16 vCPUs (AMD EPYC).", "phono3py, harmonic phonons, after a fit of force constants to given forces (62 atoms, 75 q-points): 32 min on 32 vCPUs (AMD EPYC).", "phono3py, phonon Boltzmann transport by relaxation times with three-phonon scattering, after a fit of force constants to given forces (62 atoms, 75 q-points): 21 min on 32 vCPUs (AMD EPYC).", "Together these used 42 vCPU-hours."]}}